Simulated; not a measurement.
{"formula": "Y2Mo4O15", "space_group": "P2_1/c", "property": "point defect", "of": {"defect": "Co on Mo's site", "site": ["Mo", "4e", 0.1196, 0.0962, 0.1551]}, "method": {"name": "DD-RSH-CAM supercell at one k-point, with the atoms held where r²SCAN left them after a search in PBEsol, and corrected for its size", "program": "VASP 6.6.1, with our DFT code for the band gap and the permittivities, and pydefect 0.10.1 for the correction", "known_error": "Only four levels of V to Ni in semiconductors were checked, which were 0.5 eV from measured ones on average and up to 1.2."}, "notes": ["The remaining notes are on the crystal's structure and ground state.", "In a wide-gap oxide of Ti, V, Nb, Ta, Mo or W, the gap in r²SCAN is typically 0 to 15% below the measured edge of absorption, by our tests."], "caution": "Some of these results are doubtful; see the notes after them.", "structure": {"cell": {"a": 6.818, "b": 9.605, "c": 10.587, "beta": 105.27}, "sites": [["Y", "4e", 0.2892, 0.0231, 0.7246], ["Mo", "4e", 0.1196, 0.0962, 0.1551], ["Mo", "4e", 0.4195, 0.7435, 0.9893], ["O", "2a", 0, 0, 0], ["O", "4e", 0.0523, 0.0292, 0.2914], ["O", "4e", 0.1108, 0.2227, 0.6461], ["O", "4e", 0.2557, 0.6352, 0.3843], ["O", "4e", 0.2814, 0.6529, 0.0821], ["O", "4e", 0.3767, 0.0567, 0.1812], ["O", "4e", 0.3802, 0.168, 0.9006], ["O", "4e", 0.4791, 0.1266, 0.6039]], "relaxed_in": "r²SCAN", "starting_structure": "a measured one from the Crystallography Open Database"}, "values": {"stable_charges": null, "transition_levels": null}, "ground_state": {"method": "r²SCAN", "program": "our DFT code", "energy_above_hull_meV_per_atom": 0, "magnetic_order": "none"}, "notes_on_the_results": {"notes": ["Charges from +3 to −4 were calculated, in a supercell of 84 atoms whose images lie 11.0 Å apart. There, at one mean-value k-point, away from Γ, VASP relaxed 42 defect structures with PBEsol, and then, with r²SCAN, the best at each charge that the defect held. A relaxation stops, often at its first step in the second functional, once it is predicted to gain under 4 meV more in the first or 8 meV in the second, and that gain is counted. One that runs out of steps may have up to 50 meV left. The size correction (after Kumagai and Oba) uses a static permittivity of 8.0 to 9.1 by axis. Of two sites it is on the one that is lowest at a charge of −3, by 0.68 eV in PBEsol. Its other charges were started only there, and on another site its levels may differ.", "VASP then ran DD-RSH-CAM on seven of the defect's structures and on the perfect cell, with the atoms held. Those are the states that were stable in r²SCAN or might become so, with any other spin that lay lowest in PBEsol but that neither of the two could hold, and the hybrid hasn't tested any other charge. The valence-band top is the perfect cell's highest level, moved by r²SCAN's step from its k-point to the true top, and the gap of 6.6 eV is DD-RSH-CAM's by our DFT code. DD-RSH-CAM's share of exact exchange falls from 100% at short range to 29% at long range, which is the inverse of the crystal's electronic permittivity, and is half way between at 0.4 Å. Where a band edge is made of d levels whose shell isn't full, DD-RSH-CAM's gap can be far too wide: by 1 to 3 eV in the monoxides from MnO to NiO (Liu et al., 2020, J. Phys.: Condens. Matter 32, 015502). In our tests it is 0.7 eV too wide in TiO₂, whose shell is empty, and in LiCoO₂, whose cobalt has no moment, it is 6.5 eV where HSE06 gives 4.2.", "Its levels in DD-RSH-CAM aren't settled, since not every run finished soundly.", "Counting from the valence-band top, the study from r²SCAN's energies, in HSE06's gap of 4.8 eV, has (+2/+1) at 1.20 eV; (+1/0) at 1.68 eV; (0/−1) at 2.10 eV; (−1/−2) at 3.14 eV; (−2/−3) at 4.46 eV. That puts (+2/+1) 3.60 eV, (+1/0) 3.11 eV, (0/−1) 2.70 eV, (−1/−2) 1.66 eV and (−2/−3) 0.34 eV below HSE06's conduction-band bottom.", "These further numbers aren't settled. By DD-RSH-CAM's own states, at +3, +2, 0, −1, −2 and −3, (+2/0) lies 2.97 eV above the valence-band top, (0/−1) lies 3.05 eV above the valence-band top, (−1/−2) lies 2.59 eV below the conduction-band bottom and (−2/−3) lies 1.70 eV below the conduction-band bottom."]}, "run_times": {"this_property": ["Our DFT code, r²SCAN DFPT permittivity and Born charges with their ground state (42 atoms, 20 k-points, further k-points of its own for the field's response): 27 s on 16 vCPUs (AMD EPYC).", "Our DFT code, RPA@r²SCAN dielectric matrix at one q-point with its ground state (42 atoms, 2 k-points, 2,790 empty bands, 100 eV screening cutoff): 2.3 min on 16 vCPUs (AMD EPYC).", "Our DFT code, DD-RSH-CAM single point (42 atoms, 12 k-points): 2.8 min on 32 vCPUs (AMD EPYC).", "Our DFT code, DD-RSH-CAM's screened stand-in single point with band energies (42 atoms, 12 k-points, bands at 2 k-points): 5.1 min on 32 vCPUs (Intel Xeon).", "Our DFT code, r²SCAN single point (42 atoms, 20 k-points): 65 s on 4 vCPUs (Intel Xeon Platinum 8259CL).", "Our DFT code, HSE06 single point with band energies (42 atoms, 12 k-points, bands at 2 k-points): 2.4 min on 32 vCPUs (AMD EPYC).", "Our DFT code, r²SCAN single point with band energies (42 atoms, 36 k-points, bands at 4 k-points): 15 s on 16 vCPUs (AMD EPYC).", "Our DFT code, r²SCAN DFPT Γ-point phonons, permittivity and Born charges with their ground state (42 atoms, 20 k-points, further k-points of its own for the field's response): 2.8 min on 16 vCPUs (AMD EPYC).", "pydefect, finite-size charge corrections, 52 runs: 2 to 4 s each on 4 vCPUs, summing to 2.1 min.", "Its runs, timed or not, include those on the perfect crystal, and the semilocal search for the defect's structures."]}}